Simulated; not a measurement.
{"formula": "Cs2Pa2NpSe6", "space_group": "C2/m", "property": "relaxed structure and formation energy", "method": {"name": "r²SCAN+rVV10", "program": "dft", "known_error": "On compounds of Pa to Cm in our tests, with or without rVV10, it missed over 50 measured formation enthalpies by 0.07 to 0.08 eV per atom and 147 volumes by 2.2% on average."}, "notes": ["A learned potential took the relaxation's first steps, and DFT finished it. No distortion of lower symmetry was looked for, except any that an order of spins or orbitals brings, so the crystal may be unstable against one.", "The values with spin–orbit coupling rest on a further run, with no atom moved and the spins started along c. All the others leave it out. With Pa to Cm we haven't tested the coupling's effect on the formation energy against measurement, and it can differ much between functionals and between programs.", "The hull is built from a list of measured and predicted phases of these elements, in the same method. Most of those were relaxed by a learned potential and then loosely by DFT, which in a few left the potential's cell as it was.", "In our tests the cohesive energies of Th to Cm missed by up to 1 eV per atom.", "A label such as Se1 counts that element's sites, in the structure's order.", "The formation energy is relative to bcc Cs, tetragonal Pa, α-Np and trigonal Se.", "Our list of phases has no other structure of this formula, so none was compared.", "Few compounds of Pa have been made, so a missing competing phase is likelier than usual.", "A partly filled 5f shell has several states in r²SCAN, and a calculation can end in one that is up to 0.1 eV per atom above the lowest, with another gap and another ranking of the magnetic orders.", "The moments on protactinium and neptunium are the spins alone, without the orbital moment, which opposes the spin and is usually as large or larger. The real moments on protactinium and neptunium, and their order, may be quite different, or they may vanish.", "Protactinium and neptunium have no stable isotopes, so this crystal is radioactive.", "r²SCAN+rVV10 can give a metal moments that are too large, or that the real one lacks, and can choose the wrong order."], "caution": "Some of these results are doubtful; see the notes after them.", "values": {"formation_energy_eV_per_atom": -1.66, "energy_above_hull_meV_per_atom": 38, "cohesive_energy_eV_per_atom": 4.97, "band_gap_eV": 0.0, "states_at_fermi_level_per_eV_per_atom": 0.28, "unenhanced_sommerfeld_coefficient_mJ_per_K2_per_mol_of_atoms": 0.65, "density_g_per_cm3": 6.01, "volume_Å3_per_atom": 36.12, "magnetic_order": "antiferromagnetic", "kind_of_order_is_decided_in_this_method": false, "net_moment_μB_per_formula_unit": 0.0, "formation_energy_with_spin_orbit_eV_per_atom": -1.638, "band_gap_with_spin_orbit_eV": 0.0, "states_at_fermi_level_with_spin_orbit_per_eV_per_atom": 0.39, "dimensions_of_bonding": 3, "is_polar": false, "nearest_neighbours_Å": {"Pa–Se": 2.9, "Np–Se": 2.95, "Cs–Se": 3.6}, "neighbours": {"Cs": "6 Se (2 at 3.60, 2 at 3.61 and 2 at 3.63 Å)", "Pa": "6 Se (2 at 2.90 and 4 at 2.91 Å) [PaSe₆ octahedron, angles 85 to 94°]", "Np": "6 Se at 2.95 Å [NpSe₆ octahedron, angles 86 to 94°]", "Se1": "2 Pa at 2.91 Å, 1 Np at 2.95 Å and 2 Cs at 3.63 Å", "Se2": "2 Pa at 2.90 and 2.91 Å, 1 Np at 2.95 Å and 2 Cs at 3.60 and 3.61 Å"}, "lowest_mixture_of_other_formulas": [{"formula": "Cs2Pa2Se5", "space_group": "Cmce", "share_of_atoms": 0.409, "formation_energy_eV_per_atom": -1.666, "structure_is_from": "Alexandria"}, {"formula": "CsNpSe2", "space_group": "P6_3/mmc", "share_of_atoms": 0.364, "formation_energy_eV_per_atom": -1.803, "structure_is_from": "Alexandria"}, {"formula": "Pa2Se3", "space_group": "Pnma", "share_of_atoms": 0.227, "formation_energy_eV_per_atom": -1.588, "structure_is_by_analogy": true}], "energy_above_that_mixture_meV_per_atom": 38}, "structure": {"cell": {"a": 7.33, "b": 12.78, "c": 8.827, "beta": 106.07}, "sites": [["Cs", "4g", 0, 0.1648, 0], ["Pa", "4h", 0, 0.3316, 0.5], ["Np", "2c", 0, 0, 0.5], ["Se", "4i", 0.2784, 0, 0.3139], ["Se", "8j", 0.2322, 0.168, 0.6884]], "relaxed_in": "r²SCAN+rVV10", "before_relaxation": {"source": "a calculated one from the Alexandria database", "space_group": "C2/m", "cell": {"a": 7.248, "b": 12.559, "c": 8.996, "beta": 105.35}, "sites": [["Cs", "4g", 0, 0.1657, 0], ["Pa", "4h", 0, 0.3341, 0.5], ["Np", "2c", 0, 0, 0.5], ["Se", "4i", 0.2776, 0, 0.3134], ["Se", "8j", 0.2303, 0.1695, 0.6853]]}}, "notes_on_the_results": {"notes": ["The states at the Fermi level are averaged over about 0.1 eV. Its bands overlap so little that this average may be what gives it most of them, so they and the Sommerfeld coefficient are only rough.", "Through its 6 Se, Pa shares edges with 3 Pa and 3 Np. Through its 6 Se, Np shares edges with 6 Pa. That count leaves out Cs.", "The magnetic order is undecided, since the lowest states are too close to rank with confidence.", "Any gap is under 0.05 eV, as the valence and conduction bands touch or nearly do. r²SCAN puts the filled 5f levels of protactinium and neptunium too high and the empty ones too low, which can close a gap.", "With spin–orbit coupling it has no gap, as the valence and conduction bands overlap by at least 0.02 eV. Without it there is none, as they touch."]}, "run_times": {"relaxation_and_ground_state": ["The learned potential PET-OMat, first guess at the structure, which DFT may not use (11 atoms): 7 s on 4 vCPUs (AMD EPYC).", "r²SCAN+rVV10 single point (11 atoms, 30 k-points, spin-polarised): 7.3 min on 4 vCPUs (Intel Xeon).", "r²SCAN+rVV10 single point, 11 runs (spin-polarised, light settings): from 62 s (11 atoms, 120 k-points) to 20 min (44 atoms, 40 k-points) on 16 vCPUs (Intel Xeon), summing to 43 min.", "r²SCAN+rVV10 relaxation, with its SCF unconverged, 3 runs (spin-polarised): from 2.9 min (11 atoms, 96 k-points) to 11 min (22 atoms, 120 k-points) on 16 vCPUs (Intel Xeon), summing to 20 min.", "r²SCAN+rVV10 relaxation, 4 runs (spin-polarised): from 4.3 min (11 atoms, 100 k-points, 4 steps) to 14 min (11 atoms, 96 k-points, 5 steps) on 16 vCPUs (Intel Xeon), summing to 35 min.", "r²SCAN+rVV10 relaxation, 2 runs (spin-polarised): 17 min (11 atoms, 240 k-points, 6 steps) and 21 min (22 atoms, 120 k-points, 2 steps) on 32 vCPUs.", "r²SCAN+rVV10 single point with band energies, 3 runs (22 atoms, 120 k-points, spin-polarised): from 6.9 min (bands at 27 k-points) to 16 min (bands at 121 k-points) on 16 vCPUs (Intel Xeon), summing to 34 min.", "r²SCAN+rVV10 single point with density of states (22 atoms, 30 k-points, 240-point k-mesh for the density of states, spin-polarised): 8.2 min on 16 vCPUs (Intel Xeon).", "r²SCAN+rVV10+SOC single point with density of states (22 atoms, 30 k-points, 240-point k-mesh for the density of states): 71 min on 16 vCPUs (Intel Xeon).", "r²SCAN+rVV10+SOC single point with band energies (22 atoms, 30 k-points, bands at 11 k-points): 38 min on 16 vCPUs (Intel Xeon).", "Together these used 88 vCPU-hours."]}}